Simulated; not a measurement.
{"formula": "Mg3In2Ga", "space_group": "Cmmm", "property": "Bader charges", "method": {"name": "r²SCAN, with Bader's analysis of the density", "program": "our DFT code", "known_error": "In our tests on over 100 crystals, our DFT code's and VASP's mean charges of an element differed by 0.01 e in the median, and by about 0.3 e at most, in perchlorates, where our DFT code's match a calculation with all the electrons."}, "notes": ["Sites are numbered by element in the order of the structure's list, and are given only where an element's atoms differ by 0.05 e or more.", "A Bader charge is not an oxidation state: in a salt it's usually smaller, and in an alloy it also counts how the atoms share the space.", "Our own script averages the atoms' charges, and gives any maximum of the density on a bond between two like atoms of a non-metal or metalloid to those atoms.", "Electrons between the atoms, as in an electride, count as an atom's unless the density has a maximum there."], "structure": {"cell": {"a": 4.417, "b": 13.491, "c": 8.585}, "sites": [["Mg", "4k", 0, 0, 0.2594], ["Mg", "8n", 0, 0.3303, 0.2678], ["In", "2b", 0.5, 0, 0], ["In", "2c", 0.5, 0, 0.5], ["In", "4i", 0, 0.167, 0], ["Ga", "4j", 0, 0.1675, 0.5]], "relaxed_in": "r²SCAN", "starting_structure": "a calculated one from the Alexandria database"}, "values": {"mean_charges_e": {"Mg": 1.46, "In": -1.39, "Ga": -1.59}, "charges_of_unlike_sites_e": {"In1": -1.25, "In2": -1.68, "In3": -1.31}, "mean_basin_volumes_Å3": {"Mg": 7.7, "In": 36.1, "Ga": 32.7}}, "ground_state": {"method": "r²SCAN", "program": "our DFT code", "energy_above_hull_meV_per_atom": 26, "magnetic_order": "none"}, "run_times": {"this_property": ["Our DFT code, r²SCAN single point with Bader charges (12 atoms, 400 k-points): 13 s on 16 vCPUs (AMD EPYC)."]}}